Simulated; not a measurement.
{"formula": "YAsO3", "space_group": "R3m", "property": "relaxed structure and formation energy", "method": {"name": "r²SCAN", "program": "dft", "known_error": "On oxides and halides in our tests, it missed measured formation enthalpies by 0.07 eV per atom and volumes by 1% on average. Its competing phases and elements may have used any of our builds. Put on one zero, their energies agreed within 0.13 meV per atom in nine of ten, but about one magnetic run in fifty ended in another state."}, "notes": ["A learned potential took the relaxation's first steps, and DFT finished it. No distortion of lower symmetry was looked for, except any that an order of spins or orbitals brings, so the crystal may be unstable against one.", "The hull is built from a list of measured and predicted phases of these elements, in the same method. Most of those were relaxed by a learned potential and then loosely by DFT, which in a few left the potential's cell as it was.", "In our tests the cohesive energies of 22 transition metals missed by 0.4 eV per atom on average, and a compound carries its elements' errors in proportion.", "The formation energy is relative to hcp Y (ferromagnetic in r²SCAN, unlike the real metal; the moments lower that metal by about 40 meV per Y atom), black As (not its usual form) and O₂ molecules.", "The gap in r²SCAN is typically 20 to 30% too narrow, by our tests."], "values": {"formation_energy_eV_per_atom": -2.584, "energy_above_hull_meV_per_atom": 77, "cohesive_energy_eV_per_atom": 5.69, "band_gap_eV": 4.67, "gap_is_direct": false, "least_direct_gap_eV": 4.85, "density_g_per_cm3": 4.05, "volume_Å3_per_atom": 17.38, "magnetic_order": "none", "dimensions_of_bonding": 3, "is_polar": true, "nearest_neighbours_Å": {"As–O": 1.8, "Y–O": 2.19}, "neighbours": {"Y": "6 O (3 at 2.19 and 3 at 2.40 Å) [YO₆ octahedron, angles 65 to 107°]", "As": "3 O at 1.80 Å [AsO₃ trigonal pyramid]", "O": "1 As at 1.80 Å and 2 Y at 2.19 and 2.40 Å"}, "lowest_mixture_of_other_formulas": [{"formula": "YAsO4", "space_group": "I4_1/amd", "share_of_atoms": 0.72, "formation_energy_eV_per_atom": -2.621, "structure_is_from": "the Materials Project"}, {"formula": "Y2O3", "space_group": "Ia-3", "share_of_atoms": 0.2, "formation_energy_eV_per_atom": -3.871, "structure_is_from": "the Materials Project"}, {"formula": "As", "share_of_atoms": 0.08}], "energy_above_that_mixture_meV_per_atom": 77}, "structure": {"cell": {"a": 6.092, "c": 8.114}, "sites": [["Y", "3a", 0, 0, 0], ["As", "3a", 0, 0, 0.3554], ["O", "9b", 0.1922, 0.8078, 0.8983]], "relaxed_in": "r²SCAN", "before_relaxation": {"source": "a calculated one from the Alexandria database", "space_group": "R3m", "cell": {"a": 6.134, "c": 8.304}, "sites": [["Y", "3a", 0, 0, 0], ["As", "3a", 0, 0, 0.3518], ["O", "9b", 0.191, 0.809, 0.8947]]}}, "notes_on_the_results": {"notes": ["Through its 6 O, Y shares a face with 1 As, and corners with 6 Y (Y–O–Y 151°) and 3 As. Through its 3 O, As shares a face with 1 Y, and corners with 3 Y.", "Another structure of this formula, one built by analogy with a form of LaAsO₃, in space group P2_1/m, lies 10 meV per atom above the crystal.", "The relaxed crystal is itself among the listed phases, one from Alexandria.", "No moments survive from a start with parallel spins.", "The band gap is indirect, from a point near k = (0.3, 0.39, 0.5) to the zone-boundary point k = (0.5, 0, 0.5). The least direct gap lies at the zone-boundary point k = (0.5, 0, 0.5). Here k is in the reciprocal axes of the conventional cell."]}, "run_times": {"relaxation_and_ground_state": ["The learned potential PET-MAD, first guess at the structure, which DFT may not use (5 atoms): 17 s on 4 vCPUs (Intel Xeon).", "r²SCAN single point, 2 runs (5 atoms): 6 s (108 k-points, spin-polarised) and 10 s (500 k-points) on 4 vCPUs (AMD EPYC).", "r²SCAN relaxation (5 atoms, 108 k-points, 7 steps): 8 s on 4 vCPUs (AMD EPYC).", "r²SCAN single point with band energies, 3 runs (5 atoms, 108 k-points): from 6 s (bands at 11 k-points) to 11 s (bands at 102 k-points) on 4 vCPUs (AMD EPYC), summing to 24 s.", "Together these used 4.3 vCPU-minutes."]}}